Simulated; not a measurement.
{"formula": "Ge5Se4S", "space_group": "C2/m", "property": "Bader charges", "method": {"name": "r²SCAN, with Bader's analysis of the density", "program": "our DFT code", "known_error": "In our tests on over 100 crystals, our DFT code's and VASP's mean charges of an element differed by 0.01 e in the median, and by about 0.3 e at most, in perchlorates, where our DFT code's match a calculation with all the electrons."}, "notes": ["Sites are numbered by element in the order of the structure's list, and are given only where an element's atoms differ by 0.05 e or more.", "A Bader charge is not an oxidation state: in a salt it's usually smaller, and in an alloy it also counts how the atoms share the space.", "Our own script averages the atoms' charges, and gives any maximum of the density on a bond between two like atoms of a non-metal or metalloid to those atoms.", "Electrons between the atoms, as in an electride, count as an atom's unless the density has a maximum there."], "caution": "The crystal's structure or ground state is in some doubt; see the notes after the results.", "values": {"mean_charges_e": {"Ge": 0.75, "Se": -0.72, "S": -0.88}, "charges_of_unlike_sites_e": {"Ge1": 0.72, "Ge2": 0.75, "Ge3": 0.78}, "mean_basin_volumes_Å3": {"Ge": 17.7, "Se": 26.1, "S": 23.8}}, "structure": {"cell": {"a": 13.07, "b": 3.947, "c": 9.663, "beta": 119.5}, "sites": [["Ge", "2a", 0, 0, 0], ["Ge", "4i", 0.1965, 0, 0.7944], ["Ge", "4i", 0.4025, 0, 0.5953], ["Se", "4i", 0.1983, 0, 0.3027], ["Se", "4i", 0.3979, 0, 0.0983], ["S", "2c", 0, 0, 0.5]], "relaxed_in": "r²SCAN", "starting_structure": "a calculated one from the Alexandria database"}, "ground_state": {"method": "r²SCAN", "program": "our DFT code", "energy_above_hull_meV_per_atom": 120, "magnetic_order": "none"}, "notes_on_the_results": {"notes": ["The remaining notes are on the crystal's structure and ground state.", "The ground state's bands, in r²SCAN, touch or overlap only slightly, and that functional can close a real gap."]}, "run_times": {"this_property": ["Our DFT code, r²SCAN single point with Bader charges (10 atoms, 200 k-points): 14 s on 4 vCPUs (AMD EPYC)."]}}